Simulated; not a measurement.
{"formula": "Fe3(SO4)4·14H2O", "space_group": "P-1", "property": "magnetic ground state among collinear orders", "method": {"name": "r²SCAN+U+rVV10 (U = 2.5 eV on Fe)", "program": "dft", "known_error": "On oxides and halides with a U in our tests, it told rightly whether a magnet has a net moment or is an antiferromagnet in 158 of 184, missed measured ordered moments by 0.3 μB on average, and gave an order to 10 of 11 that really have none. Its competing phases and elements may have used any of our builds. Put on one zero, their energies agreed within 0.13 meV per atom in nine of ten, but about one magnetic run in fifty ended in another state."}, "notes": ["The moments are spins alone, and a site's is that within a sphere whose radius is about 0.4 of its atom's shortest bond.", "A label such as Fe1 counts that element's sites, in the structure's order.", "In our tests on oxides, the gap in r²SCAN with a U missed measured ones by 0.5 eV on average, and was about as often too wide as too narrow."], "caution": "Some of these results are doubtful; see the notes after them.", "values": {"magnetic_order": "ferromagnetic", "kind_of_order_is_decided_in_this_method": false, "net_moment_μB_per_formula_unit": 14.0, "magnetisation_T": 0.28, "site_moments_μB": {"Fe1": 3.56, "Fe2": 4.04, "O5": 0.03, "O8": 0.08, "O9": 0.03, "O12": 0.04, "O13": 0.03, "O14": 0.08}, "list_of_orders": [{"order": "spins opposed in all of the Fe1–Fe2 pairs at 6.01 Å, none of the Fe2–Fe2 pairs at 6.04 Å, all of the Fe1–Fe2 pairs at 6.22 Å and all of the Fe1–Fe1 pairs at 6.38 Å", "energy_meV_per_magnetic_atom": -0.1}, {"order": "spins opposed in none of the Fe1–Fe2 pairs at 6.01 Å, none of the Fe2–Fe2 pairs at 6.04 Å, all of the Fe1–Fe2 pairs at 6.22 Å and all of the Fe1–Fe1 pairs at 6.38 Å", "energy_meV_per_magnetic_atom": -0.1}, {"order": "spins opposed in none of the Fe1–Fe2 pairs at 6.01 Å, all of the Fe2–Fe2 pairs at 6.04 Å, none of the Fe1–Fe2 pairs at 6.22 Å and none of the Fe1–Fe1 pairs at 6.38 Å", "energy_meV_per_magnetic_atom": 0.0}, {"order": "parallel spins", "energy_meV_per_magnetic_atom": 0}]}, "structure": {"cell": {"a": 6.376, "b": 6.274, "c": 14.911, "alpha": 86.6, "beta": 91.9, "gamma": 79.69}, "sites": [["Fe", "1a", 0, 0, 0], ["Fe", "2i", 0.3974, 0.3501, 0.3175], ["H", "2i", 0.0033, 0.7489, 0.1643], ["H", "2i", 0.022, 0.3836, 0.2363], ["H", "2i", 0.0881, 0.141, 0.2773], ["H", "2i", 0.1656, 0.2567, 0.1165], ["H", "2i", 0.1959, 0.3422, 0.0158], ["H", "2i", 0.2306, 0.8123, 0.1473], ["H", "2i", 0.1902, 0.3124, 0.4763], ["H", "2i", 0.2479, 0.4996, 0.6213], ["H", "2i", 0.2848, 0.0822, 0.4435], ["H", "2i", 0.2966, 0.9904, 0.6766], ["H", "2i", 0.3047, 0.6825, 0.5521], ["H", "2i", 0.3454, 0.7301, 0.9463], ["H", "2i", 0.3927, 0.9644, 0.9185], ["H", "2i", 0.4773, 0.0468, 0.7413], ["S", "2i", 0.0921, 0.7732, 0.3853], ["S", "2i", 0.3719, 0.3986, 0.8368], ["O", "2i", 0.0251, 0.0305, 0.6658], ["O", "2i", 0.0551, 0.3606, 0.5782], ["O", "2i", 0.0857, 0.8209, 0.1222], ["O", "2i", 0.1123, 0.2619, 0.0546], ["O", "2i", 0.1464, 0.2619, 0.2465], ["O", "2i", 0.1742, 0.4107, 0.7806], ["O", "2i", 0.2277, 0.8345, 0.4581], ["O", "2i", 0.2337, 0.6466, 0.3208], ["O", "2i", 0.2934, 0.2385, 0.4358], ["O", "2i", 0.3123, 0.8838, 0.9578], ["O", "2i", 0.3323, 0.4504, 0.9294], ["O", "2i", 0.3462, 0.6011, 0.6109], ["O", "2i", 0.4529, 0.9652, 0.6881], ["O", "2i", 0.4958, 0.5634, 0.7987], ["O", "2i", 0.5006, 0.1772, 0.8332]], "relaxed_in": "r²SCAN+U+rVV10 (U = 2.5 eV on Fe)", "starting_structure": "a measured one from the Crystallography Open Database"}, "ground_state": {"method": "r²SCAN+U+rVV10", "program": "dft", "energy_above_hull_meV_per_atom": 2}, "notes_on_the_results": {"notes": ["By their coarse meshes of k-points, the list's energies can be several meV off.", "The lowest orders that were compared lie within 1 meV per magnetic atom of each other, so in this method the crystal would order only below about 10 K, if at all, unless other pairs of spins couple more strongly.", "The magnetic order is undecided, since the lowest states are too close to rank with confidence. One of them has opposed spins and no net moment, and the values are for another.", "No state is clearly lower than this one, of those found from 18 collinear starts. The list's distances and energies, per Fe, are from rougher runs with fewer k-points, on the structure relaxed from parallel spins. With the full k-points, and relaxed only where that promised a gain, the best other state lies 0.1 meV per Fe lower. That is so slight that parallel spins are shown by convention. The list leaves out further states, from 0.0 up.", "The electrons with a U may settle in several states, and this is the lowest that a search found in this cell."]}}